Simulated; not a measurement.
{"formula": "HfW2O8", "space_group": "P2_13", "property": "point defect", "of": {"defect": "Al on Hf's site"}, "method": {"name": "HSE06 supercell at one k-point, with the atoms held where r²SCAN left them after a search in PBEsol, and corrected for its size", "program": "VASP 6.6.1, with our DFT code for the band gap and the permittivities, and pydefect 0.10.1 for the correction", "known_error": "Only two deep acceptors' levels were checked, which were 0.06 and 0.13 eV deeper than measured; it binds localised holes less deeply than our study in r²SCAN, by up to 2 eV in the widest gaps."}, "notes": ["Charges from +1 to −1 were calculated, in a supercell of 88 atoms whose images lie 13.0 Å apart. There, at one mean-value k-point, away from Γ, VASP relaxed eight defect structures with PBEsol, and then, with r²SCAN, the best at each charge that the defect held. A relaxation stops, often at its first step in the second functional, once it is predicted to gain under 4 meV more in the first or 8 meV in the second, and that gain is counted. One that runs out of steps may have up to 50 meV left. The size correction (after Kumagai and Oba) uses a static permittivity of 10.3.", "Only the nearest neighbours are listed, so longer bonds may be left out.", "In such a compound of W, HSE06's gap may be too wide as well as too narrow, and the levels' depths err with it.", "The remaining notes are on the crystal's structure and ground state.", "In a wide-gap oxide of Ti, V, Nb, Ta, Mo or W, the gap in r²SCAN is typically 0 to 15% below the measured edge of absorption, by our tests."], "caution": "Some of these results are doubtful; see the notes after them.", "values": {"host_band_gap_eV": 5.44, "stable_charges": [0, -1], "further_charges_may_be_stable": true, "transition_levels": [{"charges": "0/-1", "above_valence_band_eV": 1.31, "below_conduction_band_eV": 4.13}]}, "structure": {"cell": {"a": 9.171}, "sites": [["Hf", "4a", 0.2515, 0.2515, 0.2515], ["W", "4a", 0.5913, 0.5913, 0.5913], ["W", "4a", 0.8509, 0.8509, 0.8509], ["O", "4a", 0.4834, 0.4834, 0.4834], ["O", "4a", 0.7418, 0.7418, 0.7418], ["O", "12b", 0.038, 0.8069, 0.8178], ["O", "12b", 0.0446, 0.3028, 0.188]], "relaxed_in": "r²SCAN", "starting_structure": "a calculated one from the Materials Project"}, "ground_state": {"method": "r²SCAN", "program": "our DFT code", "energy_above_hull_meV_per_atom": 40, "magnetic_order": "none"}, "notes_on_the_results": {"notes": ["VASP then ran HSE06 on two of the defect's structures and on the perfect cell, with the atoms held. Those are the states that were stable in r²SCAN or might become so, and the hybrid hasn't tested any other charge. The valence-band top is the perfect cell's highest level, moved by r²SCAN's step from its k-point to the true top, and the gap of 5.4 eV is HSE06's by our DFT code. These values leave out spin–orbit coupling, which narrows the ground state's gap by 0.07 eV.", "As the Fermi level rises through the gap, the defect's charge goes from 0 to −1. (0/−1) lies 1.31 eV above the valence-band top and 4.13 eV below the conduction-band bottom. No positive state was found to be stable in the gap (but no starting structure put a second hole into the first one's distortion).", "Counting from the valence-band top, the study from r²SCAN's energies, in the same gap, has (0/−1) at 1.76 eV. That study's energy at a charge of 0 isn't plain r²SCAN's, whose self-interaction tends to spread a carrier. The trapped hole's energy is taken from its orbital, as calculated in the same structure without that carrier.", "At a charge of −1, it has 6 O at 1.91 to 1.97 Å, where Hf had 6 O at 2.04 to 2.09 Å. At a charge of 0, with one unpaired electron and 81% of the atoms' spin on two O, it has 6 O at 1.90 to 1.98 Å, where Hf had 6 O at 2.04 to 2.09 Å.", "At a charge of 0, HSE06 leaves a force of 0.9 eV/Å, net of any in the perfect cell, on an atom, so that state might gain up to some tenths of an eV by relaxing. With self-interaction taken out, the study in r²SCAN traps a hole 1.76 eV from the valence-band top, at a charge of 0. Methods can differ by half an eV or more on such a carrier, even on one structure."]}, "run_times": {"this_property": ["Our DFT code, HSE06 single point with band energies (44 atoms, 2×2×2 k-mesh, bands at 1 k-point): 3.5 min on 16 vCPUs (AMD EPYC).", "Our DFT code, r²SCAN single point with band energies (44 atoms, 32 k-points, bands at 4 k-points): 16 s on 16 vCPUs (AMD EPYC).", "Our DFT code, r²SCAN DFPT Γ-point phonons, permittivity and Born charges with their ground state (44 atoms, 3×3×3 k-mesh, further k-points of its own for the field's response): 4.9 min on 16 vCPUs (AMD EPYC).", "pydefect, finite-size charge corrections, 15 runs: 2 to 4 s each on 4 vCPUs, summing to 33 s.", "Its runs, timed or not, include those on the perfect crystal, and the semilocal search for the defect's structures."]}}